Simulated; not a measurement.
{"formula": "FePd2Au", "space_group": "P4/mmm", "property": "magnetocrystalline anisotropy and orbital moments", "method": {"name": "r²SCAN with spin–orbit coupling, in the projected form, by second variation, summed by tetrahedra", "program": "dft", "known_error": "On 20 ferromagnetic metals in our tests, given their measured structures and orders, it had the measured easy direction for 16 and the anisotropy constant within a factor of two for 10, but another order can reverse its sign. r²SCAN has no unique form for spins that can tilt. On 60 random magnets with small cells, in the DFT code but with smearing, older PAW data and coarser k-meshes, the spin–orbit part in its multicollinear form, which we trust less, differed from the projected form's by a median of 21%, and had the other sign for 6. In the projected form, second variation came within 10% of self-consistent runs for 56 of the 58 of those that had both."}, "notes": ["With so heavy an element, second variation can be a third off a self-consistent result.", "The anisotropy is for 0 K, and includes the dipolar energy. We haven't tested the orbital moments against measurements.", "The remaining notes are on the crystal's structure and ground state.", "r²SCAN puts the magnetic metals Cr, Fe and Co too low in energy beside many of their compounds, so one that has been made can seem unstable, most of all where that element is among its competing phases.", "r²SCAN can give a metal moments that are too large, or that the real one lacks, and can choose the wrong order."], "structure": {"cell": {"a": 3.984, "c": 3.791}, "sites": [["Fe", "1a", 0, 0, 0], ["Pd", "2e", 0, 0.5, 0.5], ["Au", "1c", 0.5, 0.5, 0]], "relaxed_in": "r²SCAN", "starting_structure": "a calculated one from the Alexandria database"}, "values": {"anisotropy_constant_MJ_per_m3": 0.8, "anisotropy_energy_meV_per_magnetic_atom": 0.3, "easy_axis": "b", "hard_axis": "c", "direction_is_clear_of_the_k_point_error": true, "orbital_moments_μB": {"spins along b": {"Fe": 0.053, "Pd": 0.028}, "spins along a": {"Fe": 0.044, "Pd": 0.028}}}, "ground_state": {"method": "r²SCAN", "program": "dft", "energy_above_hull_meV_per_atom": 23, "magnetic_order": "antiferromagnetic"}, "notes_on_the_results": {"notes": ["In the calculated order, spins are parallel out to 3.79 Å, and opposed in half of the Fe–Fe pairs at 3.98 Å and in half at 5.50 Å. The real crystal's pattern can be another.", "Spin–orbit coupling is added to the collinear state by second variation. In r²SCAN the spin moments within atomic spheres are Fe ±3.56; Pd ±0.17 and 0.00 μB.", "The easiest direction is b. Spins along a cost 0.301 meV per magnetic atom more, and along c, the hardest, 0.591. The barrier between the first two is K = 0.80 MJ/m³, to within about 0.04 from the k-points and how they are summed. The order has less symmetry than the crystal, and this is for the domain whose spins are reversed by the shortest step along b and kept by that along a.", "In meV per magnetic atom, the energy along a less that along b is made of +0.391 from spin–orbit coupling in second variation with smearing, +0.001 from removing the smearing and −0.092 from the dipolar fields between the atoms (without a sample's shape). Half the change in each element's spin–orbit energy is Fe +0.277, Pd +0.015, Au +0.124. That splits what two elements cause together equally between them, and would add up to the first part if second order were exact.", "Orbital moments are means over a site's atoms, projected on orthogonalised (Löwdin) atomic orbitals, in second variation, and positive where parallel to the atom's spin.", "The dipolar part is summed over the spin density of the run without spin–orbit coupling. It leaves out each atom's field on itself, taking an atom to be all the points that lie nearest to it.", "In its projected form, r²SCAN sees the spin density only along the direction that is being tested, so a tilt of the spins away from that direction has no exchange field.", "The finest k-mesh has 3,920 points. The directions' energies are summed on it by tetrahedra, which have no smearing but converge more slowly with the k-mesh. The density, the spin and orbital moments and the elements' shares have a Gaussian smearing of 0.1 eV. The PAW data and the cutoff, of 561 eV, are the defaults of the DFT code.", "The remaining notes are on the crystal's structure and ground state.", "The crystal lies 23 meV per atom above another structure of this formula, one from OQMD in space group P4/mmm too but with its atoms arranged differently."]}, "run_times": {"this_property": ["r²SCAN single point (8 atoms, 490 k-points, spin-polarised): 33 s on 8 vCPUs (Intel Xeon).", "NumPy and SciPy, dipolar sum over the spin density: 3 s on 8 vCPUs (Intel Xeon).", "r²SCAN single point with force-theorem magnetic anisotropy, continued from the converged state (8 atoms, 490 k-points, 3,920-point k-mesh for the non-self-consistent bands, spin-polarised): 7.8 min on 8 vCPUs (Intel Xeon).", "Together these used 67 vCPU-minutes."]}}